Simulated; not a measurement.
{"formula": "Ba6Mg5Ag", "space_group": "Cmmm", "property": "relaxed structure and formation energy", "method": {"name": "r²SCAN", "program": "dft", "known_error": "On alloys and other crystals with few anions or none in our tests, it missed measured formation enthalpies by 0.05 eV per atom and volumes by 1.5% on average. Its competing phases and elements may have used any of our builds. Put on one zero, their energies agreed within 0.13 meV per atom in nine of ten, but about one magnetic run in fifty ended in another state."}, "notes": ["A learned potential took the relaxation's first steps, and DFT finished it. No distortion of lower symmetry was looked for, except any that an order of spins or orbitals brings, so the crystal may be unstable against one.", "The hull is built from a list of measured and predicted phases of these elements, in the same method. Most of those were relaxed by a learned potential and then loosely by DFT, which in a few left the potential's cell as it was.", "In our tests the cohesive energies of 22 transition metals missed by 0.4 eV per atom on average, and a compound carries its elements' errors in proportion.", "The states at the Fermi level are averaged over about 0.1 eV.", "A label such as Ba1 counts that element's sites, in the structure's order.", "The formation energy is relative to bcc Ba, hcp Mg and fcc Ag.", "Our list of phases has no other structure of this formula, so none was compared."], "structure": {"cell": {"a": 6.106, "b": 18.374, "c": 8.675}, "sites": [["Ba", "4k", 0, 0, 0.2615], ["Ba", "8n", 0, 0.3409, 0.2557], ["Mg", "2b", 0.5, 0, 0], ["Mg", "4i", 0, 0.1695, 0], ["Mg", "4j", 0, 0.1798, 0.5], ["Ag", "2c", 0.5, 0, 0.5]], "relaxed_in": "r²SCAN", "before_relaxation": {"source": "a calculated one from the Alexandria database", "space_group": "Cmmm", "cell": {"a": 6.135, "b": 18.471, "c": 8.583}, "sites": [["Ba", "4k", 0, 0, 0.2595], ["Ba", "8n", 0, 0.3391, 0.2538], ["Mg", "2b", 0.5, 0, 0], ["Mg", "4i", 0, 0.1674, 0], ["Mg", "4j", 0, 0.1777, 0.5], ["Ag", "2c", 0.5, 0, 0.5]]}}, "values": {"formation_energy_eV_per_atom": -0.07, "energy_above_hull_meV_per_atom": 35, "cohesive_energy_eV_per_atom": 2.04, "band_gap_eV": 0.0, "states_at_fermi_level_per_eV_per_atom": 0.81, "unenhanced_sommerfeld_coefficient_mJ_per_K2_per_mol_of_atoms": 1.91, "density_g_per_cm3": 3.59, "volume_Å3_per_atom": 40.55, "magnetic_order": "none", "dimensions_of_bonding": 3, "is_polar": false, "nearest_neighbours_Å": {"Ba–Ag": 3.61, "Ba–Mg": 3.64}, "neighbours": {"Ba1": "2 Ag at 3.69 Å, 6 Mg (2 at 3.80, 2 at 3.85 and 2 at 3.90 Å) and 5 Ba (1 at 4.14 and 4 at 4.23 Å)", "Ba2": "1 Ag at 3.61 Å, 7 Mg at 3.64 to 3.85 Å and 3 Ba (2 at 4.23 and 1 at 4.24 Å)", "Mg1": "8 Ba (4 at 3.67 and 4 at 3.80 Å)", "Mg2": "8 Ba (4 at 3.78 and 4 at 3.85 Å)", "Mg3": "8 Ba (2 at 3.64, 4 at 3.74 and 2 at 3.90 Å)", "Ag": "8 Ba (4 at 3.61 and 4 at 3.69 Å) [cube]"}, "shortest_distances_of_other_pairs_Å": {"Mg–Mg": 4.0}, "lowest_mixture_of_other_formulas": [{"formula": "BaMg2", "space_group": "P6_3/mmc", "share_of_atoms": 0.625, "formation_energy_eV_per_atom": -0.097, "structure_is_from": "the Materials Project"}, {"formula": "Ba", "share_of_atoms": 0.208}, {"formula": "BaAg", "space_group": "Pnma", "share_of_atoms": 0.167, "formation_energy_eV_per_atom": -0.267, "structure_is_from": "the Materials Project"}], "energy_above_that_mixture_meV_per_atom": 35}, "notes_on_the_results": {"notes": ["The relaxed crystal is itself among the listed phases, one from Alexandria.", "No lower state came from starting with parallel or opposed spins."]}, "run_times": {"relaxation_and_ground_state": ["The learned potential PET-MAD, first guess at the structure, which DFT may not use (12 atoms): 14 s on 4 vCPUs (AMD EPYC).", "r²SCAN single point, 9 runs (12 atoms): from 14 s (72 k-points, light settings) to 61 s (72 k-points, spin-polarised, light settings) on 4 vCPUs (AMD EPYC), summing to 5.8 min.", "r²SCAN relaxation, 2 runs (12 atoms): 9 s (72 k-points, 5 steps) and 13 s (192 k-points, 3 steps) on 16 vCPUs (AMD EPYC).", "r²SCAN single point with band energies (12 atoms, 120 k-points, bands at 102 k-points): 12 s on 16 vCPUs (AMD EPYC).", "Together these used 33 vCPU-minutes."]}}